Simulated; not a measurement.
{"formula": "MoBr4", "space_group": "Cmc2_1", "property": "electric field gradients and quadrupole couplings", "method": {"name": "r²SCAN+U+rVV10 (U = 2.7 eV on Mo)", "program": "dft", "known_error": "In our tests on 74 crystals, none a known magnet or with a U, 83 quadrupole couplings lay typically 10% from the measured ones, but small ones can be far off, and in four salts with nearly degenerate d orbitals Fe's Mössbauer splittings were mostly 1.6 to 3 times too large."}, "notes": ["The gradients are for atoms at rest. Vzz is the tensor's principal value of largest size. A coupling is the size of eQVzz/h, for the isotope's tabulated quadrupole moment Q (Stone, IAEA, INDC(NDS)-0833, 2021). A site's number counts its element's sites in the structure's order.", "The gradients are those of the magnetic state, whose order, uneven filling of the orbitals or slight distortion can give a site a gradient or an asymmetry that the structure's symmetry forbids. Where it makes a site's atoms differ, the largest is given. An NQR line leaves out the hyperfine field of that order, which would split it.", "The remaining notes are on the crystal's structure and ground state.", "r²SCAN+U+rVV10 can choose the wrong magnetic order, or give one to a crystal that really has none.", "With a U, an order of the d orbitals can distort a crystal far more than it really does."], "caution": "Some of these results are doubtful; see the notes after them.", "structure": {"cell": {"a": 7.525, "b": 12.089, "c": 12.777}, "sites": [["Mo", "4a", 0, 0.1274, 0.7603], ["Mo", "4a", 0, 0.373, 0.2605], ["Br", "4a", 0, 0.004, 0.9167], ["Br", "4a", 0, 0.2511, 0.6041], ["Br", "4a", 0, 0.2518, 0.1043], ["Br", "4a", 0, 0.4978, 0.4144], ["Br", "8b", 0.2479, 0.2531, 0.3458], ["Br", "8b", 0.2492, 0.4928, 0.1747]], "relaxed_in": "r²SCAN+U+rVV10 (U = 2.7 eV on Mo)", "starting_structure": "a calculated one from the Open Quantum Materials Database"}, "values": {"sites": {"Mo1": {"Vzz_1e21_V_per_m2": 9.16, "asymmetry": 0.85, "isotope": "95Mo", "quadrupole_coupling_size_MHz": 4.87, "highest_NQR_line_MHz": 1.32}, "Mo2": {"Vzz_1e21_V_per_m2": 12.4, "asymmetry": 0.05, "isotope": "95Mo", "quadrupole_coupling_size_MHz": 6.61, "highest_NQR_line_MHz": 1.98}, "Br1": {"Vzz_1e21_V_per_m2": -25.8, "asymmetry": 0.24, "Vzz_axis": "at 90° to its shortest bond (to Mo)", "isotope": "79Br", "quadrupole_coupling_size_MHz": 192, "highest_NQR_line_MHz": 97.1}, "Br2": {"Vzz_1e21_V_per_m2": -26.5, "asymmetry": 0.23, "Vzz_axis": "at 90° to its shortest bond (to Mo)", "isotope": "79Br", "quadrupole_coupling_size_MHz": 198, "highest_NQR_line_MHz": 99.7}, "Br3": {"Vzz_1e21_V_per_m2": -18.0, "asymmetry": 0.9, "Vzz_axis": "along a", "isotope": "79Br", "quadrupole_coupling_size_MHz": 134, "highest_NQR_line_MHz": 75.7}, "Br4": {"Vzz_1e21_V_per_m2": -18.2, "asymmetry": 0.88, "Vzz_axis": "along a", "isotope": "79Br", "quadrupole_coupling_size_MHz": 136, "highest_NQR_line_MHz": 76.1}, "Br5": {"Vzz_1e21_V_per_m2": -30.0, "asymmetry": 0.26, "Vzz_axis": "at 90° to its shortest bond (to Mo)", "isotope": "79Br", "quadrupole_coupling_size_MHz": 224, "highest_NQR_line_MHz": 113}, "Br6": {"Vzz_1e21_V_per_m2": -30.8, "asymmetry": 0.24, "Vzz_axis": "at 89° to its shortest bond (to Mo)", "isotope": "79Br", "quadrupole_coupling_size_MHz": 230, "highest_NQR_line_MHz": 116}}}, "ground_state": {"method": "r²SCAN+U+rVV10", "program": "dft", "energy_above_hull_meV_per_atom": 104, "magnetic_order": "ferromagnetic", "kind_of_order_is_decided_in_this_method": false}, "notes_on_the_results": {"notes": ["By Löwdin's projections, Br2's p orbital along the axis of Vzz holds 1.92 electrons, and the two across it 1.68 each on average; Br5's p orbital along the axis of Vzz holds 1.90 electrons, and the two across it 1.67 each on average; Br6's p orbital along the axis of Vzz holds 1.90 electrons, and the two across it 1.67 each on average. These counts move charge from anions to cations, so they compare only between sites with like neighbours, and to about 0.03 electron. In our tests such counts followed large changes of a gradient, but not always those of about 10%.", "Where the asymmetry is near 1, Vzz's sign and axis say little.", "The remaining notes are on the crystal's structure and ground state.", "The crystal's structure is within 0.1 Å of space group Pmc2_1.", "Another structure of this formula, one built by analogy with a form of MoCl₄, in space group P2/c, lies 23 meV per atom below the crystal.", "The magnetic order is undecided, since the lowest states are too close to rank with confidence.", "The gap depends on the order: in r²SCAN+U+rVV10 and on the same k-points, another state, with opposed spins and no net moment, has a gap of 0.27 eV.", "The electrons with a U may settle in several states, and this is the lowest that a search found in this cell.", "A U works against bonds between atoms of Mo or W, and favours moments in their place. In this crystal, atoms of Mo or W have moments, and their polyhedra share edges or faces. Not all such neighbours really bond. But if these do, their moments, their couplings and the gap may be false, and a form with shorter bonds may be more stable.", "The gap in r²SCAN+U+rVV10 may be too narrow, but a U on Mo or W can also open a gap in a crystal that is really a metal."]}, "run_times": {"this_property": ["r²SCAN+U+rVV10 single point with electric field gradients, 2 runs (20 atoms, spin-polarised): 3.3 min (168 k-points) and 4.8 min (336 k-points) on 16 vCPUs (Intel Xeon).", "r²SCAN+U+rVV10 single point (20 atoms, 192 k-points, spin-polarised): 3.1 min on 16 vCPUs (Intel Xeon).", "Together these used 3.0 vCPU-hours."]}}